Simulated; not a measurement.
{"formula": "Ta4MnCo", "space_group": "I422", "property": "optical response and colour of a metal", "method": {"name": "r²SCAN", "program": "dft", "known_error": "In our tests on 21 metals, its reflectance near 633 nm missed the measured one by 4 percentage points in the median, but by 19 to 28 in copper, TiN and AuAl₂, and in an earlier test by 38 in VN."}, "notes": ["The spectrum is that of independent particles, without local fields or spin–orbit coupling. The free electrons' damping isn't calculated, but taken as 0.1 eV. The transitions between bands are smeared by 0.1 eV, and their lifetimes, which would smooth peaks and dips, are left out.", "A reflectance is a flat surface's at normal incidence, and the colour is that of its mirror reflection in daylight. They and ε are means over polarisations. The film is free-standing and has that mean ε, and the sunlight is AM1.5G. The sphere is far smaller than the wavelength, and a value for a range is a mean over photon energy.", "These are the figures of the magnetic order that is given, and can change much with that order. The plasma energy and colour can be far off if the moments are false.", "The lowest plasmon is taken as the first energy at which ε₁ rises through zero with an ε₂ under 2, or under 5 if that zero is sharp. The strongest peak of energy loss can lie far higher. Over 8 eV ε₁ often grazes zero, so the plasmon can be many eV wide, and another zero could have counted. Its energy hasn't been tested against measurement.", "The remaining notes are on the crystal's structure and ground state.", "r²SCAN puts the magnetic metals Cr, Fe and Co too low in energy beside many of their compounds, so one that has been made can seem unstable, most of all where that element is among its competing phases.", "r²SCAN can give a metal moments that are too large, or that the real one lacks, and can choose the wrong order."], "structure": {"cell": {"a": 6.18, "c": 4.965}, "sites": [["Ta", "8j", 0.3392, 0.8392, 0.25], ["Mn", "2a", 0, 0, 0], ["Co", "2b", 0, 0, 0.5]], "relaxed_in": "r²SCAN", "starting_structure": "a calculated one from the Alexandria database"}, "values": {"unscreened_plasma_energy_of_free_electrons_eV": 3.23, "least_unscreened_plasma_energy_over_polarisations_eV": 3.03, "polarisation_of_plasmon_and_onset": "along c", "lowest_plasmon_eV": 20.66, "interband_onset_eV": null, "reflectance_percent": {"450 nm": 53, "550 nm": 57, "633 nm": 61, "650 nm": 61}, "permittivity_at_633_nm": {"ε1": -3.0, "ε2": 28}, "interband_ε2": {"0.5 eV": 84, "0.75 eV": 71, "1 eV": 51, "1.25 eV": 42, "1.5 eV": 36, "2 eV": 27, "3 eV": 20, "5 eV": 11}, "plasmonic_quality_−ε1/ε2_at_633_nm": 0.11, "colour_CIELAB": {"L*": 80, "a*": 1, "b*": 4, "C*": 4}, "sunlight_absorbed_by_an_opaque_piece_percent": 38, "daylight_through_a_10_nm_film_percent": 18, "width_of_hyperbolic_range_eV": 0.0, "absorption_of_a_small_sphere_in_water_um2_per_um3": {"400 to 700 nm": 12, "700 to 1350 nm": 3.6}, "mean_interband_ε2_from_800_to_2500_nm": 56}, "ground_state": {"method": "r²SCAN", "program": "dft", "energy_above_hull_meV_per_atom": 81, "magnetic_order": "ferromagnetic"}, "notes_on_the_results": {"notes": ["The free electrons' plasma energy is 3.23 eV (3.0 across c and 3.6 along c). The plasmon is given for light polarised along c, where the crystal conducts best. That polarisation's ε₁ first rises through zero at 0.51 eV, but with an ε₂ of 79 that is too damped to count as a plasmon. The lowest zero that is sharp, or has little loss, is the plasmon at 20.66 eV.", "For light polarised along c, the ε₂ of the transitions between bands is already over 1 at 0.3 eV, the lowest energy that is looked at, so no onset is given. A clear window, in which it stays under 1 just above the plasmon, is looked for only where the plasmon lies under 5 eV.", "The absorption of a small sphere of it in water has no strong, clear peak between 0.5 and 5 eV, but rises to 45 μm² per μm³ by 5 eV. The sphere's plasmon needs ε₁ near −3.5 and a small ε₂.", "From 2.28 eV to 2.86 eV, ε₁ is negative for one polarisation and positive for another, and that is the widest of several such stretches. But to count as hyperbolic it has to be larger in size than ε₂ in both, and no such range is 0.05 eV wide. Within that stretch it comes nearest at 2.59 eV, where ε is −2.0 + 21i across c and 1.8 + 18i along c."]}, "run_times": {"this_property": ["r²SCAN single point with independent-particle optics (6 atoms, 1,280 k-points, 320-point k-mesh for the optics, 104 bands, k·p interpolation between the k-points, spin-polarised): 2.7 min on 4 vCPUs (Intel Xeon)."]}}